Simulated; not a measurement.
{"formula": "ZnTeO3", "space_group": "Pbca", "property": "elastic stiffness", "method": {"name": "r²SCAN, from the stresses under strains of about 1% with the atoms relaxed, at 0 K", "program": "dft", "known_error": "In our tests of r²SCAN on semiconductors and insulators without moments, the bulk modulus was typically 6% from the measured one (167 crystals), and the shear modulus 4%, mostly too high (57)."}, "notes": ["The constants are the independent ones, in Voigt's notation, with x along a and y in the plane of a and b.", "The first three moduli are a polycrystal's, as Hill's means of Reuss's and Voigt's bounds, and they give the sound speeds and the Debye temperature. The hydrostatic bulk modulus is a single crystal's, in the limit of zero pressure. The minimum conductivity is Cahill's estimate of what vibrations alone would carry in the same solid fully disordered, at high temperature, and isn't the crystal's.", "An elastically stable crystal can still have unstable vibrations.", "The values leave out spin–orbit coupling.", "The remaining notes are on the crystal's structure and ground state.", "The gap in r²SCAN is typically 20 to 30% too narrow, by our tests."], "caution": "The crystal's structure or ground state is in some doubt; see the notes after the results.", "values": {"bulk_modulus_GPa": 57.0, "shear_modulus_GPa": 27.8, "young_modulus_GPa": 71.7, "poisson_ratio": 0.29, "elastically_stable": true, "elastic_constants_GPa": {"C11": 93.7, "C12": 73.6, "C13": 25.7, "C22": 155, "C23": 29.8, "C33": 65.3, "C44": 14.6, "C55": 24.1, "C66": 55.8}, "density_g_per_cm3": 5.56, "hydrostatic_bulk_modulus_GPa": 50.4, "bulk_modulus_bounds_GPa": [50.4, 63.6], "shear_modulus_bounds_GPa": [24.3, 31.3], "universal_anisotropy_index": 1.7, "bulk_over_shear_modulus": 2.05, "young_moduli_along_x_y_z_GPa": [56.6, 96.1, 57.3], "linear_compressibilities_along_x_y_z_per_TPa": [6.53, 0.99, 12.3], "longitudinal_sound_speed_km_per_s": 4.12, "transverse_sound_speed_km_per_s": 2.24, "mean_sound_speed_km_per_s": 2.5, "debye_temperature_K": 305, "minimum_lattice_thermal_conductivity_W_per_m_K": 0.81}, "measured": ["Measured: density 5.31 g/cm³ (experimental, not X-ray density)."], "structure": {"cell": {"a": 6.343, "b": 12.316, "c": 7.375}, "sites": [["Zn", "8c", 0.1208, 0.09, 0.1099], ["Te", "8c", 0.0903, 0.1433, 0.5619], ["O", "8c", 0.0297, 0.5899, 0.1567], ["O", "8c", 0.1561, 0.5649, 0.5364], ["O", "8c", 0.1954, 0.2245, 0.9734]], "relaxed_in": "r²SCAN", "starting_structure": "a measured one from the Crystallography Open Database"}, "ground_state": {"method": "r²SCAN", "program": "dft", "energy_above_hull_meV_per_atom": 0, "magnetic_order": "none"}, "notes_on_the_results": {"notes": ["The remaining notes are on the crystal's structure and ground state.", "Learned potentials relaxed some other structures of this formula and put them higher, and DFT didn't calculate them, so one may still be lower."]}, "run_times": {"this_property": ["r²SCAN relaxation in a fixed cell for the elastic constants, 7 runs (40 atoms, 36 k-points): from 16 s (1 step) to 62 s (5 steps) on 16 vCPUs (AMD EPYC), summing to 4.9 min."]}}